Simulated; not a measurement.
{"series": "SiCH3* → CH3* + Si* on TaSi₂(10-12)", "what_changes": "the layer that covers the face", "about": "These values are gathered from the members' own records, and the series may have further members that aren't given here. A pair of members is compared in the methods that have both. The methods disagree on it if two put it in opposite orders, each by more than any stated margin, and it's otherwise too close to tell if one is within that margin. Signs are counted likewise. A percentage is null where the mean size is within the margin. Agreement between methods doesn't show that they're right.", "quantities": [{"quantity": "the top above the reactants, in eV", "methods_and_checks": ["Plane-wave PAW DFT. rev-vdW-DF2 made the structures and vibrations, from starts that learned potentials proposed, and r²SCAN+rVV10, optB88-vdW and RPBE are single points on those structures. optB88-vdW is close kin to rev-vdW-DF2, so their agreement shows little. RPBE has no dispersion, so it binds large fragments too weakly, to the slab and to each other. A star marks what is adsorbed. Energies are electronic, with no zero-point energy unless they say so. PET-MAD ran with D3 dispersion. A covered cell keeps its whole layer, and no barrier to getting through that is counted. Against 15 barriers of small molecules on Ru, Rh, Ir and NiAl, derived from measurements (three are those of functionals that match molecular beams, one of them RPBE), the mean absolute error was 0.41 eV (46% of the mean size) in rev-vdW-DF2, 0.50 (55%) in r²SCAN+rVV10, 0.35 (39%) in optB88-vdW and 0.16 (18%) in RPBE. On average rev-vdW-DF2 put the 7 from the gas 0.56 eV (77%) too low, the 5 splittings on the surface 0.29 eV (31%) too low and the 3 recombinations 0.28 eV (22%) too high. In rev-vdW-DF2, 29 differences between them of over 0.2 eV (0.87 on average) were 58% off, and 86% had the right sign. So rev-vdW-DF2 missed our pass mark (0.2 eV and 25%, with differences under 50% off and 85% right in sign). RPBE met it. Trends between faces are barely tested. No measured case had a halogen, a precursor or a large ligand, or was on Mo or a silicide. That check is of clean faces. Among spectators only two values were checked, water's binding among O on Ru and CO's barrier to burning among O on Rh (with 0.44 of a layer, against the measured 0.5), and the mean absolute error was 0.18 eV (20% of the mean size) in rev-vdW-DF2, 0.33 (37%) in r²SCAN+rVV10, 0.18 (21%) in optB88-vdW and 0.27 (30%) in RPBE. These are too few for a pass."], "members": [{"member": "none", "rev-vdW-DF2": 1.6, "r²SCAN+rVV10": 1.75, "optB88-vdW": 1.59, "RPBE": 1.63}, {"member": "Si*, 18 in the cell, or 11.8 a nm²", "note": "Its own record lists doubts.", "rev-vdW-DF2": 1.81, "r²SCAN+rVV10": 1.97, "optB88-vdW": 1.78, "RPBE": 2.06}], "agreement": {"margin": 0.05, "all methods but RPBE": {"on_each_member's_sign": {"agree": 2, "disagree": 0}, "on_each_pair's_order": {"agree": 1, "disagree": 0}}, "all methods": {"on_each_member's_sign": {"agree": 2, "disagree": 0}, "on_each_pair's_order": {"agree": 1, "disagree": 0}}, "r²SCAN+rVV10 against rev-vdW-DF2": {"on_each_member's_sign": {"agree": 2, "disagree": 0}, "on_each_pair's_order": {"agree": 1, "disagree": 0}, "mean_difference": 0.155, "mean_absolute_difference_as_percent_of_the_mean_size": 9.1, "mean_absolute_difference_in_changes_between_members_as_percent_of_their_mean_size": 4.8}, "optB88-vdW against rev-vdW-DF2": {"on_each_member's_sign": {"agree": 2, "disagree": 0}, "on_each_pair's_order": {"agree": 1, "disagree": 0}, "mean_difference": -0.02, "mean_absolute_difference_as_percent_of_the_mean_size": 1.2, "mean_absolute_difference_in_changes_between_members_as_percent_of_their_mean_size": 9.5}, "RPBE against rev-vdW-DF2": {"on_each_member's_sign": {"agree": 2, "disagree": 0}, "on_each_pair's_order": {"agree": 1, "disagree": 0}, "mean_difference": 0.14, "mean_absolute_difference_as_percent_of_the_mean_size": 8.2, "mean_absolute_difference_in_changes_between_members_as_percent_of_their_mean_size": 104.8}}}]}